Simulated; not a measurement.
{"formula": "Cs3VO(CO3)(O2)2", "space_group": "Cm", "property": "Seebeck coefficient against doping and temperature", "of": {"carriers": "holes"}, "method": {"name": "Boltzmann equation at a constant relaxation time, on HSE06's bands with spin–orbit coupling, as our own script fitted them to its levels and r²SCAN's", "program": "The DFT code and BoltzTraP2 26.3.1", "known_error": "In our only tests with gaps over 1 eV in r²SCAN, on three oxides and TiCoSb, whose gaps reach 2.2 eV, it fell short of all 14 measured coefficients, typically by a third."}, "notes": ["BoltzTraP2 interpolated the bands from 48 k-points that symmetry leaves distinct, and misses further points near the edges by about 1 meV.", "Each mass is that of one parabolic band with as many holes and the same conductivity or Seebeck coefficient.", "The values without an axis are for grains of all orientations side by side. In so low a symmetry the axes are the conductivity's principal ones, which are found anew at each doping and temperature.", "While one sign of carrier conducts, the coefficient depends on how the relaxation time changes with energy, and not on its length. The second set of values has scattering in proportion to the density of states, which in doped crystals missed measurements by more, nearly always falling short, and sometimes had the wrong sign.", "The highest power factor is sought among the dopings of 10¹⁷ to 10²¹ per cm³ that give the coefficient the carriers' own sign, and leave the Fermi level within 0.5 eV of the gap.", "Doping only moves the Fermi level in the static crystal's bands, which is crude at 10²¹ per cm³. Phonon drag and polarons are left out, and whether the crystal can be so doped or so heated isn't calculated.", "The remaining notes are on the crystal's structure and ground state.", "In a chromate or an alkali metal's vanadate, the gap in r²SCAN can be too wide, as four were by 15 to 23% in our tests."], "caution": "Some of these results are doubtful; see the notes after them.", "structure": {"cell": {"a": 9.45, "b": 10.113, "c": 6.18, "beta": 123.3}, "sites": [["Cs", "2a", 0, 0, 0], ["Cs", "4b", 0.0321, 0.2808, 0.5468], ["V", "2a", 0.4038, 0, 0.9144], ["C", "2a", 0.7264, 0, 0.2418], ["O", "2a", 0.3001, 0, 0.6001], ["O", "2a", 0.634, 0, 0.3353], ["O", "2a", 0.6404, 0, 0.9857], ["O", "2a", 0.8855, 0, 0.3765], ["O", "4b", 0.2978, 0.127, -0.003], ["O", "4b", 0.4258, 0.1896, 0.9728]], "relaxed_in": "r²SCAN", "starting_structure": "a measured one from the Crystallography Open Database"}, "values": {"net_doping_per_cm3": [1e+18, 1e+19, 1e+20, 1e+21], "seebeck_coefficient_microvolt_per_K": {"300 K": [778, 579, 380, 175], "600 K": [785, 586, 387, 180], "900 K": [790, 592, 393, 187]}, "seebeck_coefficient_with_scattering_by_density_of_states_microvolt_per_K": {"300 K": [786, 587, 389, 193], "600 K": [804, 605, 406, 202], "900 K": [807, 609, 410, 204]}, "seebeck_coefficient_by_axis_microvolt_per_K": {"best conducting": {"300 K": [767, 569, 370, 165], "600 K": [778, 580, 381, 174], "900 K": [787, 588, 389, 184]}, "second": {"300 K": [789, 591, 392, 186], "600 K": [791, 592, 393, 186], "900 K": [792, 593, 394, 187]}, "third": {"300 K": [796, 597, 398, 192], "600 K": [794, 596, 396, 189], "900 K": [801, 603, 404, 198]}}, "conductivity_over_relaxation_time_1e18_per_ohm_m_s": {"300 K": [0.0011, 0.011, 0.11, 1.0], "600 K": [0.00067, 0.0067, 0.067, 0.61], "900 K": [0.00048, 0.0048, 0.048, 0.43]}, "conductivity_over_relaxation_time_by_axis_1e18_per_ohm_m_s": {"best conducting": {"300 K": [0.0019, 0.019, 0.19, 1.7], "600 K": [0.0011, 0.011, 0.11, 0.94], "900 K": [0.00074, 0.0074, 0.074, 0.66]}, "second": {"300 K": [0.0011, 0.011, 0.11, 1.0], "600 K": [0.0007, 0.007, 0.07, 0.65], "900 K": [0.00051, 0.0051, 0.051, 0.47]}, "third": {"300 K": [0.00038, 0.0038, 0.037, 0.36], "600 K": [0.00025, 0.0025, 0.025, 0.23], "900 K": [0.00019, 0.0019, 0.019, 0.17]}}, "fermi_level_below_the_valence_band_top_eV": {"300 K": [-0.2, -0.14, -0.08, -0.01], "600 K": [-0.42, -0.31, -0.19, -0.06], "900 K": [-0.66, -0.48, -0.3, -0.11]}, "conductivity_mass_in_electron_masses": {"300 K": [25, 25, 25, 28], "600 K": [42, 42, 42, 46], "900 K": [59, 59, 59, 65]}, "seebeck_mass_in_electron_masses": {"300 K": [9.0, 9.0, 8.9, 7.7], "600 K": [4.8, 4.8, 4.7, 4.0], "900 K": [3.3, 3.3, 3.3, 2.9]}, "highest_power_factor_over_relaxation_time_1e10_W_per_m_K2_s": {"300 K": 3.2, "600 K": 2.0, "900 K": 1.5}, "doping_at_that_power_factor_per_cm3": {"300 K": 8e+20, "600 K": 8e+20, "900 K": 8e+20}, "seebeck_coefficient_at_that_power_factor_microvolt_per_K": {"300 K": 200, "600 K": 205, "900 K": 205}, "gap_of_these_bands_eV": 4.08}, "ground_state": {"method": "r²SCAN", "program": "dft", "energy_above_hull_meV_per_atom": 48, "magnetic_order": "none"}, "notes_on_the_results": {"notes": ["The holes are so heavy that they may hop rather than move in bands, which the calculation assumes.", "The bands are r²SCAN's, corrected by a fit to HSE06's own levels at 40 k-points. Near the edges the fit misses a point that is left out of it by about 1 meV, on average.", "The bands have a gap of 4.08 eV, against a gap of 2.64 eV in r²SCAN with spin–orbit coupling.", "Within 0.3 eV of their top, the valence bands have maxima at the zone-boundary point k = (0, 1, 0) (one valley). Here k is in the reciprocal axes of the conventional cell. Valleys with a barrier of under 15 meV between them count as one."]}, "run_times": {"this_property": ["r²SCAN+SOC single point with band energies, 3 runs (13 atoms, 36 k-points): from 12 s (bands at 10 k-points) to 21 s (bands at 48 k-points) on 16 vCPUs (AMD EPYC), summing to 51 s.", "Gaussian-process model of a hybrid's correction to the bands, 3 runs: 1 to 2 s each on 4 vCPUs, summing to 5 s.", "HSE06+SOC single point with band energies, 2 runs (13 atoms, 3×3×3 k-mesh, light settings): 1.7 min (bands at 12 k-points) and 2.5 min (bands at 18 k-points) on 16 vCPUs (AMD EPYC).", "BoltzTraP2, band interpolation and Boltzmann transport (13 atoms, 14 bands, 48 irreducible k-points): 5 s on 4 vCPUs (AMD EPYC).", "BoltzTraP2, band interpolation and search for valleys (13 atoms, 14 bands, 48 irreducible k-points): 2 s on 4 vCPUs (AMD EPYC).", "Together these used 83 vCPU-minutes."]}}